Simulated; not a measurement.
{"formula": "Zr3Ru", "space_group": "Immm", "property": "Mössbauer parameters", "of": {"nucleus": "99Ru"}, "method": {"name": "r²SCAN", "program": "dft", "known_error": "In our tests its isomer shifts missed 11 measured ones by 0.06 mm/s on average, of a range of 1.9."}, "notes": ["The parameters are for atoms at rest. Velocities are for the γ ray of 89.4 keV. The coupling is eQVzz, for the excited level's tabulated quadrupole moment Q of +231 mb (Stone, IAEA, INDC(NDS)-0833, 2021).", "The isomer shift is against Ru metal, from the density at the nucleus by a straight line that is fitted to the measured shifts of 11 sites. Four of those are complex ions, which we calculated in salts of our own choice. We haven't compared this nucleus's calculated couplings with measured ones."], "values": {"sites": {"Ru": {"isomer_shift_mm_per_s": 0.02, "quadrupole_coupling_mm_per_s": -0.37, "Vzz_1e21_V_per_m2": -4.75, "asymmetry": 0.43, "Vzz_axis": "along b"}}}, "structure": {"cell": {"a": 3.337, "b": 4.907, "c": 9.821}, "sites": [["Zr", "2a", 0, 0, 0], ["Zr", "4j", 0.5, 0, 0.2786], ["Ru", "2c", 0.5, 0.5, 0]], "relaxed_in": "r²SCAN", "starting_structure": "a calculated one from the Alexandria database"}, "ground_state": {"method": "r²SCAN", "program": "dft", "energy_above_hull_meV_per_atom": 38, "magnetic_order": "none"}, "notes_on_the_results": {"notes": ["By Löwdin's projections, Ru's d orbitals hold 7.42 electrons, and dxy + dx²−y² − (dxz + dyz)/2 − dz² is 0.00, with z along the axis of Vzz. These counts move charge from anions to cations, so they compare only between sites with like neighbours, and to about 0.03 electron. A positive imbalance makes Vzz more positive, but uneven p orbitals, which aren't counted, often outweigh it."]}, "run_times": {"this_property": ["r²SCAN single point with electric field gradients, 2 runs (4 atoms): 9 s (5,184 k-points) and 21 s (12,288 k-points) on 16 vCPUs (AMD EPYC).", "r²SCAN single point (4 atoms, 2,560 k-points): 28 s on 4 vCPUs (AMD EPYC).", "Together these used 9.9 vCPU-minutes."]}}